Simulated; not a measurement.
{"formula": "SmTaO4", "space_group": "P2/c", "property": "electronic permittivity and Born charges", "method": {"name": "HSE06 perturbation theory, with the ions held, on the structure from r²SCAN", "program": "our DFT code", "known_error": "In our tests of HSE06 on 19 crystals without moments, the electronic permittivity was typically 2% from the measured one, and at worst 35% too low, but no tested crystal had 4f in the core."}, "notes": ["The indices and the reflectance, at normal incidence, hold well below the gap and above the vibrations, and the polarisability is by Clausius and Mossotti's relation. A single permittivity is a mean over directions, and the single index and the reflectance follow from the mean electronic permittivity. The principal indices are listed lowest first, and the birefringence is their spread.", "Tensors have x along a and y in the plane of a and b, and a Born tensor is that of the atom at its site's listed position, with a row for each direction of the field. An element's sites are numbered in the structure's order.", "The structure's stability wasn't tested in HSE06.", "The values leave out spin–orbit coupling.", "The remaining notes are on the crystal's structure and ground state.", "Sm is calculated as trivalent, with its 4f electrons held in the core, so their moment and levels are left out. Its PAW file is pslibrary's, regenerated with an added f projector that was set by agreement with VASP.", "Sm's empty 4f level may really lie below the conduction band, and narrow the gap.", "The gap in r²SCAN is usually too narrow, unless a real 4f level lies inside it.", "The ground state's values with spin–orbit coupling are our DFT code's without it, plus the changes that VASP finds in r²SCAN, since our DFT code can't add it with our PAW files that hold 4f electrons in the core."], "structure": {"cell": {"a": 5.195, "b": 5.54, "c": 5.388, "beta": 96.7}, "sites": [["Sm", "2e", 0, 0.2355, 0.25], ["Ta", "2f", 0.5, 0.6905, 0.25], ["O", "4g", 0.255, 0.089, 0.6063], ["O", "4g", 0.2721, 0.4383, 0.99]], "relaxed_in": "r²SCAN", "starting_structure": "a calculated one from the Materials Project"}, "values": {"electronic_permittivity": 4.1, "refractive_index": 2.03, "principal_refractive_indices": [1.988, 2.0, 2.088], "birefringence": 0.1, "reflectance_below_the_gap": 0.115, "electronic_polarisability_Å3_per_formula_unit": 9.35, "electronic_permittivity_tensor": [[4.26, 0, 0.18], [0, 4.0, 0], [0.18, 0, 4.05]], "born_charges_e": [{"site": "Sm", "mean": 4.23, "tensor": [[4.63, 0, 0.18], [0, 3.93, 0], [0.18, 0, 4.13]]}, {"site": "Ta", "mean": 5.51, "tensor": [[5.72, 0, 0.43], [0, 5.45, 0], [0.53, 0, 5.36]]}, {"site": "O1", "mean": -2.45, "tensor": [[-2.61, -1.15, -0.87], [-1.16, -2.6, -0.29], [-0.94, -0.31, -2.14]]}, {"site": "O2", "mean": -2.42, "tensor": [[-2.56, 0.09, 0.57], [0.02, -2.08, -0.51], [0.59, -0.49, -2.6]]}]}, "ground_state": {"method": "r²SCAN", "program": "our DFT code", "energy_above_hull_meV_per_atom": 0, "magnetic_order_without_4f_moments": "none"}, "notes_on_the_results": {"notes": ["The field's first k-mesh was too coarse, so HSE06's response is from a finer one."]}, "run_times": {"this_property": ["Our DFT code, HSE06 single point (12 atoms, 3×3×3 k-mesh): 31 s on 16 vCPUs (AMD EPYC).", "Our DFT code, HSE06 DFPT permittivity and Born charges with their ground state, 2 runs (12 atoms): 5.3 min (3×3×3 k-mesh) and 7.2 min (72 k-points) on 16 vCPUs (AMD EPYC).", "Together these used 3.5 vCPU-hours."]}}